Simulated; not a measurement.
{"formula": "YZr2Pd9", "space_group": "P4/mmm", "property": "Bader charges", "method": {"name": "r²SCAN, with Bader's analysis of the density", "program": "our DFT code", "known_error": "In our tests on over 100 crystals, our DFT code's and VASP's mean charges of an element differed by 0.01 e in the median, and by about 0.3 e at most, in perchlorates, where our DFT code's match a calculation with all the electrons."}, "notes": ["Sites are numbered by element in the order of the structure's list, and are given only where an element's atoms differ by 0.05 e or more.", "A Bader charge is not an oxidation state: in a salt it's usually smaller, and in an alloy it also counts how the atoms share the space.", "Our own script averages the atoms' charges, and gives any maximum of the density on a bond between two like atoms of a non-metal or metalloid to those atoms.", "Electrons between the atoms, as in an electride, count as an atom's unless the density has a maximum there."], "values": {"mean_charges_e": {"Y": 1.72, "Zr": 1.81, "Pd": -0.59}, "charges_of_unlike_sites_e": {"Pd1": -0.64, "Pd2": -0.59, "Pd3": -0.57, "Pd4": -0.6}, "mean_basin_volumes_Å3": {"Y": 13.1, "Zr": 12.5, "Pd": 17.5}}, "structure": {"cell": {"a": 4.023, "c": 12.113}, "sites": [["Y", "1a", 0, 0, 0], ["Zr", "2g", 0, 0, 0.3337], ["Pd", "1c", 0.5, 0.5, 0], ["Pd", "2e", 0, 0.5, 0.5], ["Pd", "2h", 0.5, 0.5, 0.3374], ["Pd", "4i", 0, 0.5, 0.1748]], "relaxed_in": "r²SCAN", "starting_structure": "a calculated one from the Alexandria database"}, "ground_state": {"method": "r²SCAN", "program": "our DFT code", "energy_above_hull_meV_per_atom": 0, "magnetic_order": "none"}, "run_times": {"this_property": ["Our DFT code, r²SCAN single point with Bader charges (12 atoms, 432 k-points): 50 s on 4 vCPUs (Intel Xeon)."]}}